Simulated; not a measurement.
{"formula": "MgGaSn", "space_group": "I4mm", "property": "relaxed structure and formation energy", "method": {"name": "r²SCAN", "program": "dft", "known_error": "On alloys and other crystals with few anions or none in our tests, it missed measured formation enthalpies by 0.05 eV per atom and volumes by 1.5% on average. Its competing phases and elements may have used any of our builds. Put on one zero, their energies agreed within 0.13 meV per atom in nine of ten, but about one magnetic run in fifty ended in another state."}, "notes": ["A learned potential took the relaxation's first steps, and DFT finished it. No distortion of lower symmetry was looked for, except any that an order of spins or orbitals brings, so the crystal may be unstable against one.", "The values with spin–orbit coupling rest on a further run, with no atom moved. All the others leave it out.", "The hull is built from a list of measured and predicted phases of these elements, in the same method. Most of those were relaxed by a learned potential and then loosely by DFT, which in a few left the potential's cell as it was.", "The states at the Fermi level are averaged over about 0.1 eV.", "The formation energy is relative to hcp Mg, α-Ga and grey Sn.", "r²SCAN puts grey tin, the reference for Sn, about 0.1 eV per atom too far below white tin, the metal (against the real difference in Mehl et al., arXiv:2010.07168). So a metal's formation energy can be about 0.1 eV too high for each Sn atom, as our fit to measured intermetallics also finds, with a wide scatter. That changes its energy above the hull only where elemental Sn is a competing phase."], "structure": {"cell": {"a": 3.278, "c": 12.139}, "sites": [["Mg", "2a", 0, 0, 0], ["Ga", "2a", 0, 0, 0.3507], ["Sn", "2a", 0, 0, 0.6826]], "relaxed_in": "r²SCAN", "before_relaxation": {"source": "a calculated one from the Alexandria database", "space_group": "I4mm", "cell": {"a": 3.324, "c": 12.141}, "sites": [["Mg", "2a", 0, 0, 0], ["Ga", "2a", 0, 0, 0.3499], ["Sn", "2a", 0, 0, 0.6801]]}}, "values": {"formation_energy_eV_per_atom": 0.039, "energy_above_hull_meV_per_atom": 182, "cohesive_energy_eV_per_atom": 2.56, "band_gap_eV": 0.0, "states_at_fermi_level_per_eV_per_atom": 0.41, "unenhanced_sommerfeld_coefficient_mJ_per_K2_per_mol_of_atoms": 0.97, "density_g_per_cm3": 5.42, "volume_Å3_per_atom": 21.74, "magnetic_order": "none", "formation_energy_with_spin_orbit_eV_per_atom": 0.041, "band_gap_with_spin_orbit_eV": 0.0, "states_at_fermi_level_with_spin_orbit_per_eV_per_atom": 0.41, "dimensions_of_bonding": 3, "is_polar": true, "nearest_neighbours_Å": {"Mg–Ga": 2.94, "Ga–Sn": 3.09}, "neighbours": {"Mg": "4 Ga at 2.94 Å, 4 Sn at 3.21 Å and 4 Mg at 3.28 Å [cuboctahedron]", "Ga": "4 Mg at 2.94 Å, 4 Sn at 3.09 Å and 4 Ga at 3.28 Å [cuboctahedron]", "Sn": "4 Ga at 3.09 Å, 4 Mg at 3.21 Å and 4 Sn at 3.28 Å [cuboctahedron]"}, "lowest_mixture_of_other_formulas": [{"formula": "Mg2Ga5", "space_group": "I4/mmm", "share_of_atoms": 0.467, "formation_energy_eV_per_atom": -0.137, "structure_is_from": "the Materials Project"}, {"formula": "Mg2Sn", "space_group": "Fm-3m", "share_of_atoms": 0.3, "formation_energy_eV_per_atom": -0.26, "structure_is_from": "the Materials Project"}, {"formula": "Sn", "share_of_atoms": 0.233}], "energy_above_that_mixture_meV_per_atom": 182}, "notes_on_the_results": {"notes": ["Another structure of this formula, one built by analogy with a form of CaGaSn, in space group P6_3/mmc, lies 74 meV per atom below the crystal. That structure has a formation energy of −0.035 eV per atom and 23.0 Å³ per atom, and is listed with 12 atoms in its primitive cell. On its own mesh of k-points, that structure's gap is zero in r²SCAN.", "No lower state came from starting with parallel or opposed spins."]}, "run_times": {"relaxation_and_ground_state": ["The learned potential PET-MAD, first guess at the structure, which DFT may not use (3 atoms): 10 s on 4 vCPUs (Intel Xeon).", "r²SCAN single point, 8 runs: from 5 s (3 atoms, 512 k-points, light settings) to 16 s (6 atoms, 256 k-points, spin-polarised, light settings) on 4 vCPUs (AMD EPYC), summing to 77 s.", "r²SCAN relaxation (3 atoms, 576 k-points, 11 steps): 28 s on 4 vCPUs (AMD EPYC).", "r²SCAN relaxation (3 atoms, 3,087 k-points, 8 steps): 17 s on 16 vCPUs (AMD EPYC).", "r²SCAN single point with band energies (3 atoms, 800 k-points, bands at 283 k-points): 21 s on 4 vCPUs (AMD EPYC).", "r²SCAN single point with density of states (3 atoms, 3,087 k-points): 15 s on 4 vCPUs (AMD EPYC).", "r²SCAN+SOC single point with density of states (3 atoms, 3,087 k-points): 15 s on 16 vCPUs (AMD EPYC).", "Together these used 19 vCPU-minutes."]}}